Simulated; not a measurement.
{"formula": "C12H12Cl2GaN", "space_group": "P2_1", "property": "Bader charges", "method": {"name": "r²SCAN+rVV10, with Bader's analysis of the density", "program": "our DFT code", "known_error": "In our tests on over 100 crystals, our DFT code's and VASP's mean charges of an element differed by 0.01 e in the median, and by about 0.3 e at most, in perchlorates, where our DFT code's match a calculation with all the electrons."}, "notes": ["Sites are numbered by element in the order of the structure's list, and are given only where an element's atoms differ by 0.05 e or more.", "A Bader charge is not an oxidation state: in a salt it's usually smaller, and in an alloy it also counts how the atoms share the space.", "Our own script averages the atoms' charges, and gives any maximum of the density on a bond between two like atoms of a non-metal or metalloid to those atoms.", "The remaining notes are on the crystal's structure and ground state.", "In a crystal of molecules, the gap in r²SCAN+rVV10 was typically 35 to 45% narrower than by G₀W₀ in our tests."], "structure": {"cell": {"a": 6.279, "b": 10.687, "c": 9.519, "beta": 105.9}, "sites": [["N", "2a", 0.1139, -0.0012, 0.2641], ["H", "2a", 0.0882, 0.4963, 0.5919], ["H", "2a", 0.133, 0.8006, 0.2484], ["H", "2a", 0.1494, 0.4171, 0.2305], ["H", "2a", 0.1555, 0.3863, 0.9755], ["H", "2a", 0.1196, 0.0609, 0.7083], ["H", "2a", 0.1959, 0.5831, 0.7549], ["H", "2a", 0.2013, 0.416, 0.7587], ["H", "2a", 0.2414, 0.8633, 0.4271], ["H", "2a", 0.3933, 0.8802, 0.2962], ["H", "2a", 0.3302, 0.8395, 1.0102], ["H", "2a", 0.3671, 0.8279, 0.7601], ["H", "2a", 0.4327, 0.2098, 0.7917], ["Ga", "2a", 0.3132, 0.1449, 0.3715], ["C", "2a", 0.0361, 0.4702, 0.1453], ["C", "2a", 0.0409, 0.4533, -0.0005], ["C", "2a", 0.1079, 0.4985, 0.709], ["C", "2a", 0.1013, 0.0201, 0.1098], ["C", "2a", 0.1135, 0.05, 0.8205], ["C", "2a", 0.2278, 0.8774, 0.3118], ["C", "2a", 0.2501, 0.1087, 0.0786], ["C", "2a", 0.2605, 0.1206, 0.9311], ["C", "2a", 0.384, 0.1846, 0.191], ["C", "2a", 0.4185, 0.204, 0.9026], ["C", "2a", 0.4501, 0.7755, 0.9872], ["C", "2a", 0.4703, 0.7678, 0.8432], ["Cl", "2a", 0.0947, 0.2612, 0.4594], ["Cl", "2a", 0.4439, 0.5666, 0.4404]], "relaxed_in": "r²SCAN+rVV10", "starting_structure": "a measured one from the Crystallography Open Database"}, "values": {"mean_charges_e": {"N": -1.15, "H": 0.06, "Ga": 1.53, "C": 0.01, "Cl": -0.63}, "charges_of_unlike_sites_e": {"C1": -0.02, "C2": -0.02, "C3": 0.27, "C4": 0.23, "C5": -0.04, "C6": 0.27, "C7": -0.03, "C8": -0.02, "C9": -0.37, "C10": -0.05, "C11": -0.05, "C12": -0.03}, "mean_basin_volumes_Å3": {"N": 9.0, "H": 6.6, "Ga": 12.1, "C": 11.0, "Cl": 34.9}}, "ground_state": {"method": "r²SCAN+rVV10", "program": "our DFT code", "energy_above_hull_meV_per_atom": 158, "magnetic_order": "none"}, "notes_on_the_results": {"notes": ["The remaining notes are on the crystal's structure and ground state.", "Its volume ends 6% smaller than in the measured structure from which it began. The calculation leaves out thermal and zero-point expansion."]}, "run_times": {"this_property": ["Our DFT code, r²SCAN+rVV10 single point with Bader charges (56 atoms, 60 k-points): 32 s on 16 vCPUs (AMD EPYC)."]}}